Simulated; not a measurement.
{"formula": "CeCr4Se8", "space_group": "R-3m", "property": "magnetic ground state among collinear orders", "method": {"name": "r²SCAN", "program": "dft", "known_error": "On compounds of Ce, Yb and the actinides in our tests, it told rightly whether a magnet has a net moment or is an antiferromagnet in 29 of 41, and gave moments to 30 of 43 that have no magnetic order. Its competing phases and elements may have used any of our builds. Put on one zero, their energies agreed within 0.13 meV per atom in nine of ten, but about one magnetic run in fifty ended in another state."}, "notes": ["The moments are spins alone, and a site's is that within a sphere whose radius is about 0.4 of its atom's shortest bond.", "A label such as Cr1 counts that element's sites, in the structure's order.", "The polarisation is averaged over about 0.1 eV.", "r²SCAN leaves the 4f electron of trivalent Ce at the Fermi level, which can make an insulator a metal. A partly filled 4f shell has several states in r²SCAN, and a calculation can end in one that is up to 0.1 eV per atom above the lowest.", "Without a U, r²SCAN can turn an insulating sulfide or selenide with moments into a metal, as r²SCAN did GaV₄S₈ in our tests, though most such metals had no gap in HSE06 either.", "r²SCAN can give a metal moments that are too large, or that the real one lacks, and can choose the wrong order.", "The moment on Ce is the spin alone, without the orbital moment, which opposes the spin and is usually larger."], "caution": "Some of these results are doubtful; see the notes after them.", "structure": {"cell": {"a": 7.391, "c": 19.445}, "sites": [["Ce", "3a", 0, 0, 0], ["Cr", "3b", 0, 0, 0.5], ["Cr", "9d", 0.5, 0, 0.5], ["Se", "6c", 0, 0, 0.2375], ["Se", "18h", 0.1635, 0.8365, 0.5711]], "relaxed_in": "r²SCAN", "starting_structure": "a calculated one from the Alexandria database"}, "values": {"magnetic_order": "ferromagnetic", "kind_of_order_is_decided_in_this_method": true, "net_moment_μB_per_formula_unit": 12.0, "magnetisation_T": 0.46, "site_moments_μB": {"Ce": 0.63, "Cr1": 2.86, "Cr2": 2.91, "Se1": -0.16, "Se2": -0.12}, "spin_polarisation_at_fermi_level_percent": 100, "whole_band_gap_of_the_insulating_spin_eV": 0.95, "list_of_orders": [{"order": "parallel spins", "energy_meV_per_magnetic_atom": 0}, {"order": "spins opposed in none of the Cr1–Cr2 pairs at 3.70 Å, none at 6.40 Å and all at 6.82 Å", "energy_meV_per_magnetic_atom": 10.2}, {"order": "spins opposed in all of the Cr1–Cr2 pairs at 3.70 Å, all at 6.40 Å and all at 6.82 Å", "energy_meV_per_magnetic_atom": 22}, {"order": "spins opposed in all of the Cr1–Cr2 pairs at 3.70 Å, all at 6.40 Å and none at 6.82 Å (0.4 μB on Ce)", "energy_meV_per_magnetic_atom": 30}]}, "ground_state": {"method": "r²SCAN", "program": "dft", "energy_above_hull_meV_per_atom": 44}, "notes_on_the_results": {"notes": ["By their coarse meshes of k-points, the list's energies can be several meV off.", "This is the lowest state found from 11 collinear starts. The list's distances and energies, per Ce or Cr atom, are from rougher runs with fewer k-points, on the structure relaxed from parallel spins. With the two compared states relaxed and with the full k-points, the best other state lies 9.7 meV per Ce or Cr atom higher. The list leaves out further states, from +33 up.", "It is a half-metal, with its gap in the minority spin."]}}